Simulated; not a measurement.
{"formula": "Tl2Hg3S4", "space_group": "C2/c", "property": "a U for most anions' p and metals' d shells, and the gap", "method": {"name": "ACBN0, starting from the crystal as relaxed in r²SCAN+rVV10", "program": "Octopus 16.4; Quantum ESPRESSO 7.5", "run_in": "PBEsol+U by ACBN0", "as_run": ["Octopus calculated a U, less its J, for each shell below, from its own orbitals and occupations by ACBN0, self-consistently in PBEsol, without spin or spin–orbit coupling and with no atom moved."], "by_quantity": ["band gap: PBEsol with ACBN0's U's"], "in_general": "ACBN0 gives most anions' p shells and most metals' filled or filling d shells a U, from their Hartree–Fock energy, self-consistently in PBEsol without spin–orbit coupling. Its orbitals aren't orthogonalised, which can change gaps by 1 eV. A magnet starts from its ground state's order, and its orbitals' states aren't searched. On 67 crystals, four magnetic, our tests missed measured gaps by 0.5 eV on average, and by up to 2.4. Octopus calculates the U's and the bands, and Quantum ESPRESSO checks the gap with the same U's. Our own scripts read the gaps from them."}, "notes": ["Octopus calculated a U, less its J, for each shell below, from its own orbitals and occupations by ACBN0, self-consistently in PBEsol, without spin or spin–orbit coupling and with no atom moved.", "The band edges were sought on the k-mesh, and at the ground state's own edges and nearest valleys."], "values": {"band_gap_by_ACBN0_in_eV": 1.84, "mean_U_of_the_most_electronegative_anion's_p_shell_by_ACBN0_in_eV": 2.9}, "structure": {"cell": {"a": 11.538, "b": 6.734, "c": 12.999, "beta": 114.91}, "sites": [["Tl", "8f", 0.1744, 0.0786, 0.0499], ["Hg", "4e", 0, 0.125, 0.25], ["Hg", "8f", 0.059, 0.3869, 0.6527], ["S", "8f", 0.0888, 0.3516, 0.4265], ["S", "8f", 0.1804, 0.1117, 0.7556]], "relaxed_in": "r²SCAN+rVV10", "starting_structure": "a measured one from the Crystallography Open Database"}, "notes_on_the_results": {"notes": ["Hubbard U: Hg1 5d 7.86, Hg2 5d 9.16, Tl 5d 13.79, S1 3p 2.94 and S2 3p 2.92 eV. No other shell gets one. A state counts towards a U by its share on that shell, so the U is smaller, often by half, where the shell's band mixes with another.", "Band gap: those U's give 1.84 eV (Quantum ESPRESSO, which checks it, gives 1.83 eV). It is indirect, and the least direct one is 2.11 eV. In plain PBEsol, on the same structure, the gap is 1.40 eV."]}, "run_times": {"this_calculation": ["Octopus, PBEsol ACBN0 self-consistent DFT+U ground state with a second run without U (18 atoms, 2×2×2 k-mesh, 72×40×40 real-space grid): 74 min on 16 vCPUs (Intel Xeon)."]}}